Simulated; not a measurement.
{"formula": "K3NdAs2S8", "space_group": "C2/c", "property": "relaxed structure and formation energy", "method": {"name": "r²SCAN+rVV10", "program": "our DFT code", "known_error": "On compounds with a large volume per atom in our tests, it missed measured formation enthalpies by 0.06 eV per atom and volumes by 1.7% on average. Its competing phases and elements may have used any of our builds. Put on one zero, their energies agreed within 0.13 meV per atom in nine of ten, but about one magnetic run in fifty ended in another state."}, "notes": ["The hull is built from a list of measured and predicted phases of these elements, in the same method. Most of those were relaxed by a learned potential and then loosely by DFT, which in a few left the potential's cell as it was.", "A label such as K1 counts that element's sites, in the structure's order.", "Our list of phases has no other structure of this formula, so none was compared.", "Nd is calculated as trivalent, with its 4f electrons held in the core, so their moment and levels are left out. Its PAW file is pslibrary's, regenerated with an added f projector that was set by agreement with VASP.", "Holding 4f in the core leaves false steps in formation energy from one lanthanide to the next. The energy above the hull mostly cancels these steps. A frozen 4f shell overstates the lanthanides' contraction. In our r²SCAN tests against measured cells, insulators' volumes were typically 2% too large with Pr or Nd and 1 to 2% too small with Dy to Tm, against 0.5% too large with Y, La or Lu.", "The gap in r²SCAN+rVV10 is typically 20 to 30% too narrow, by our tests."], "structure": {"cell": {"a": 10.399, "b": 18.656, "c": 8.76, "beta": 116.27}, "sites": [["K", "4a", 0, 0, 0], ["K", "4e", 0, 0.2364, 0.25], ["K", "4e", 0, 0.4965, 0.25], ["Nd", "4e", 0, 0.7433, 0.25], ["As", "8f", 0.2189, 0.379, 0.1067], ["S", "8f", 0.0109, 0.3587, 0.5123], ["S", "8f", 0.1854, 0.1749, 0.6475], ["S", "8f", 0.2006, 0.1701, 0.0607], ["S", "8f", 0.2451, 0.0084, 0.8708]], "relaxed_in": "r²SCAN+rVV10", "before_relaxation": {"source": "a measured one from the Crystallography Open Database", "space_group": "C2/c", "cell": {"a": 10.374, "b": 18.877, "c": 8.839, "beta": 116.88}, "sites": [["K", "4a", 0, 0, 0], ["K", "4e", 0, 0.2369, 0.25], ["K", "4e", 0, 0.4957, 0.25], ["Nd", "4e", 0, 0.7429, 0.25], ["As", "8f", 0.2177, 0.3771, 0.1056], ["S", "8f", 0.0129, 0.3572, 0.5153], ["S", "8f", 0.1856, 0.1766, 0.6513], ["S", "8f", 0.2012, 0.1711, 0.0581], ["S", "8f", 0.2458, 0.0117, 0.8705]]}}, "values": {"formation_energy_eV_per_atom": -1.089, "energy_above_hull_meV_per_atom": 0, "band_gap_eV": 1.99, "gap_is_direct": false, "least_direct_gap_eV": 2.14, "density_g_per_cm3": 2.91, "volume_Å3_per_atom": 27.22, "magnetic_order_without_4f_moments": "none", "dimensions_of_bonding": 3, "is_polar": false, "nearest_neighbours_Å": {"As–S": 2.13, "Nd–S": 2.86, "K–S": 3.12}, "neighbours": {"K1": "8 S (4 at 3.12 to 3.22 and 4 at 3.71 to 3.72 Å)", "K2 and K3": "8 S at 3.20 to 3.44 Å", "Nd": "8 S at 2.86 to 3.12 Å", "As": "4 S (1 at 2.13, 2 at 2.18 and 1 at 2.19 Å) [AsS₄ tetrahedron, angles 106 to 112°]", "S1 and S2": "1 As at 2.18 Å, 1 Nd at 2.86 to 2.90 Å and 3 K at 3.20 to 3.72 Å", "S3": "1 As at 2.19 Å, 2 Nd at 3.06 and 3.12 Å and 2 K at 3.42 and 3.71 Å", "S4": "1 As at 2.13 Å and 4 K at 3.12 to 3.26 Å"}, "shortest_distances_of_other_pairs_Å": {"K–As": 3.75}, "lowest_mixture_of_other_formulas": [{"formula": "KAsS3", "space_group": "P2_1", "share_of_atoms": 0.357, "formation_energy_eV_per_atom": -0.628, "structure_is_from": "Alexandria"}, {"formula": "K3AsS4", "space_group": "Pnma", "share_of_atoms": 0.286, "formation_energy_eV_per_atom": -1.056, "structure_is_from": "the Materials Project"}, {"formula": "NdS2", "space_group": "P2_1/c", "share_of_atoms": 0.214, "formation_energy_eV_per_atom": -2.068, "structure_is_from": "the Materials Project"}, {"formula": "KAsS2", "space_group": "Cc", "share_of_atoms": 0.143, "formation_energy_eV_per_atom": -0.784, "structure_is_by_analogy": true}], "energy_above_that_mixture_meV_per_atom": -8}, "measured": ["Measured at 180 K: a = 10.374 Å, b = 18.877 Å, c = 8.839 Å and β = 116.88° (Wu et al., Inorganic Chemistry, 2006; COD 4332843). The relaxed volume is 1.3% smaller. In the measured cell, the relaxed fractional coordinates put every atom within 0.07 Å of its measured place.", "Measured: volume 27.57 Å³/atom (180 K, diffraction)."], "notes_on_the_results": {"notes": ["DFT reaches this structure both by itself and after a learned potential has taken the relaxation's first steps. No distortion of lower symmetry was looked for, except any that an order of spins or orbitals brings, so the crystal may be unstable against one.", "Through its 8 S, Nd shares edges with 2 Nd and 4 As. Through its 4 S, As shares edges with 2 Nd. That count leaves out K.", "The formation energy is relative to bcc K, double hcp Nd, grey As and orthorhombic S₈.", "No moments survive from a start with parallel spins.", "The band gap is indirect, from the zone-boundary point k = (0, 1, 0) to Γ. The least direct gap lies at the zone-boundary point k = (0, 1, 0). Here k is in the reciprocal axes of the conventional cell."]}, "run_times": {"relaxation_and_ground_state": ["The learned potential PET-OMat, first guess at the structure, which DFT may not use (28 atoms): 14 s on 4 vCPUs (AMD EPYC).", "Our DFT code, r²SCAN+rVV10 single point, 3 runs (28 atoms): from 12 s to 20 s (both of those: 16 k-points, spin-polarised) on 16 vCPUs (AMD EPYC), summing to 48 s.", "Our DFT code, r²SCAN+rVV10 relaxation, 2 runs (28 atoms): 11 s (12 k-points, 5 steps) and 25 s (16 k-points, 7 steps) on 16 vCPUs (AMD EPYC).", "Our DFT code, r²SCAN+rVV10 single point with band energies, 2 runs (28 atoms, 16 k-points): 14 s (bands at 10 k-points) and 22 s (bands at 44 k-points) on 16 vCPUs (AMD EPYC).", "Together these used 33 vCPU-minutes."]}}